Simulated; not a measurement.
{"formula": "ScInS2", "space_group": "R-3m", "property": "Seebeck coefficient against doping and temperature", "of": {"carriers": "holes"}, "method": {"name": "Boltzmann equation at a constant relaxation time, on HSE06's bands with spin–orbit coupling, as our own script fitted them to its levels and r²SCAN's", "program": "The DFT code and BoltzTraP2 26.3.1", "known_error": "In our tests on 16 doped crystals with gaps under 1 eV in r²SCAN, it missed 66 measured coefficients by 20 μV/K in the median, and nine in ten by under 70."}, "notes": ["BoltzTraP2 interpolated the bands from 295 k-points that symmetry leaves distinct, and misses further points near the edges by about 1 meV.", "Each mass is that of one parabolic band with as many holes and the same conductivity or Seebeck coefficient. Those are of the holes alone, and count the undoped crystal's own among them.", "The values without an axis are for grains of all orientations side by side.", "While one sign of carrier conducts, the coefficient depends on how the relaxation time changes with energy, and not on its length. The second set of values has scattering in proportion to the density of states, which in doped crystals missed measurements by more, nearly always falling short, and sometimes had the wrong sign.", "The highest power factor is sought among the dopings of 10¹⁷ to 10²¹ per cm³ that give the coefficient the carriers' own sign, and leave the Fermi level within 0.5 eV of the gap.", "Doping only moves the Fermi level in the static crystal's bands, which is crude at 10²¹ per cm³. Phonon drag and polarons are left out, and whether the crystal can be so doped or so heated isn't calculated."], "caution": "Some of these results are doubtful; see the notes after them.", "values": {"net_doping_per_cm3": [1e+18, 1e+19, 1e+20, 1e+21], "seebeck_coefficient_microvolt_per_K": {"300 K": [371, 184, 54, null], "600 K": [461, 268, 103, null], "900 K": [409, 318, 142, null]}, "seebeck_coefficient_with_scattering_by_density_of_states_microvolt_per_K": {"300 K": [322, 142, 31, null], "600 K": [411, 219, 65, null], "900 K": [436, 267, 96, null]}, "seebeck_coefficient_by_axis_microvolt_per_K": {"a": {"300 K": [375, 188, 58, null], "600 K": [468, 274, 109, null], "900 K": [315, 326, 151, null]}, "c": {"300 K": [370, 183, 53, null], "600 K": [459, 265, 99, null], "900 K": [456, 315, 138, null]}}, "conductivity_over_relaxation_time_1e18_per_ohm_m_s": {"300 K": [0.095, 0.94, 8.4, null], "600 K": [0.09, 0.89, 8.2, null], "900 K": [0.11, 0.84, 7.9, null]}, "conductivity_over_relaxation_time_by_axis_1e18_per_ohm_m_s": {"a": {"300 K": [0.041, 0.41, 3.9, null], "600 K": [0.04, 0.4, 3.9, null], "900 K": [0.054, 0.39, 3.8, null]}, "c": {"300 K": [0.2, 2.0, 17, null], "600 K": [0.19, 1.9, 17, null], "900 K": [0.21, 1.7, 16, null]}}, "undoped_seebeck_coefficient_microvolt_per_K": {"600 K": 245, "900 K": 146}, "undoped_seebeck_coefficient_with_scattering_by_density_of_states_microvolt_per_K": {"600 K": 657, "900 K": 450}, "undoped_seebeck_coefficient_by_axis_microvolt_per_K": {"a": {"600 K": -102, "900 K": -118}, "c": {"600 K": 493, "900 K": 350}}, "undoped_conductivity_over_relaxation_time_1e18_per_ohm_m_s": {"600 K": 0.0023, "900 K": 0.059}, "undoped_conductivity_over_relaxation_time_by_axis_1e18_per_ohm_m_s": {"a": {"600 K": 0.0014, "900 K": 0.038}, "c": {"600 K": 0.004, "900 K": 0.099}}, "undoped_carriers_of_each_sign_per_cm3": {"600 K": 1.8e+16, "900 K": 4.6e+17}, "fermi_level_below_the_valence_band_top_eV": {"300 K": [-0.05, 0.03, 0.19, null], "600 K": [-0.15, -0.02, 0.17, null], "900 K": [-0.26, -0.09, 0.15, null]}, "conductivity_mass_in_electron_masses": {"300 K": [0.3, 0.3, 0.34, null], "600 K": [0.31, 0.32, 0.34, null], "900 K": [0.33, 0.33, 0.36, null]}, "seebeck_mass_in_electron_masses": {"300 K": [0.39, 0.39, 0.4, null], "600 K": [0.39, 0.39, 0.4, null], "900 K": [0.4, 0.4, 0.41, null]}, "highest_power_factor_over_relaxation_time_1e10_W_per_m_K2_s": {"300 K": 3.4, "600 K": 9.0, "900 K": 16}, "doping_at_that_power_factor_per_cm3": {"300 K": 2e+19, "600 K": 5e+19, "900 K": 1e+20}, "seebeck_coefficient_at_that_power_factor_microvolt_per_K": {"300 K": 135, "600 K": 140, "900 K": 140}, "gap_of_these_bands_eV": 0.82}, "structure": {"cell": {"a": 3.753, "c": 22.289}, "sites": [["Sc", "3a", 0, 0, 0], ["In", "3b", 0, 0, 0.5], ["S", "6c", 0, 0, 0.2691]], "relaxed_in": "r²SCAN", "starting_structure": "a calculated one from the Alexandria database"}, "ground_state": {"method": "r²SCAN", "program": "dft", "energy_above_hull_meV_per_atom": 49, "magnetic_order": "none"}, "notes_on_the_results": {"notes": ["The bands are r²SCAN's, corrected by a fit to HSE06's own levels at 62 k-points. Near the edges the fit misses a point that is left out of it by about 2 meV, on average.", "The bands have a gap of 0.82 eV, against a gap of 0.61 eV in r²SCAN with spin–orbit coupling.", "Within 0.3 eV of their top, the valence bands have maxima at the zone-boundary point k = (0, 0, 1.5) (one valley). Here k is in the reciprocal axes of the conventional cell. Valleys with a barrier of under 15 meV between them count as one.", "The undoped crystal's own electrons and holes change the coefficient by 10 μV/K or more up to 10¹⁸ per cm³ at 900 K, and the second set's often at heavier doping and lower temperature too. Those values hang on the gap, and on giving electrons and holes the same relaxation time.", "The undoped values hang on the gap, and the coefficient above all on the assumption that electrons and holes have the same relaxation time. At 600 K they hold only for a perfect crystal, since a real one's defects can outnumber so few carriers. At 300 K the gap is too wide for the sums to give them.", "A null Seebeck coefficient at one doping is where the Fermi level would lie over 0.5 eV beyond the gap, which wasn't calculated.", "The remaining notes are on the crystal's structure and ground state.", "Another structure of this formula, one built by analogy with a form of TlScS₂, in space group P6_3/mmc, lies 7 meV per atom below the crystal.", "At its size, the gap in r²SCAN is typically 20 to 40% too narrow, by our tests, and can be under half the real one."]}, "run_times": {"this_property": ["r²SCAN+SOC single point with band energies, 6 runs (4 atoms, 242 k-points): from 7 s (bands at 34 k-points) to 14 s (bands at 50 k-points) on 4 vCPUs (AMD EPYC), summing to 62 s.", "r²SCAN+SOC single point with band energies, 2 runs (4 atoms, 242 k-points): 10 s (bands at 127 k-points) and 11 s (bands at 111 k-points) on 16 vCPUs (AMD EPYC).", "Gaussian-process model of a hybrid's correction to the bands, 3 runs: 1 s each on 4 vCPUs (Intel Xeon), summing to 3 s.", "HSE06+SOC single point with band energies, 2 runs (4 atoms, 100 k-points, light settings): 44 s (bands at 28 k-points) and 53 s (bands at 20 k-points) on 16 vCPUs (AMD EPYC).", "BoltzTraP2, band interpolation and Boltzmann transport (4 atoms, 3 bands, 295 irreducible k-points): 14 s on 4 vCPUs (Intel Xeon).", "BoltzTraP2, band interpolation and search for valleys (4 atoms, 3 bands, 295 irreducible k-points): 13 s on 4 vCPUs (Intel Xeon).", "Together these used 38 vCPU-minutes."]}}